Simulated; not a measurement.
{"formula": "Ni3(C6H8N)2Cl8·2H2O", "space_group": "P-1", "property": "a calculation that gave no result", "of": {"calculation": "magnetocrystalline anisotropy", "settings": {"functional": "r2SCAN", "self-consistent": false}}, "method": {"name": "magnetocrystalline anisotropy, for the crystal as relaxed in r²SCAN+rVV10", "program": "dft"}, "notes": ["The remaining notes are on the crystal's structure and ground state.", "Without a U, the gap in r²SCAN+rVV10 of a compound with moments on an open d shell can be several times too narrow.", "r²SCAN+rVV10 can choose the wrong magnetic order, or give one to a crystal that really has none."], "structure": {"cell": {"a": 7.533, "b": 8.318, "c": 9.391, "alpha": 85.69, "beta": 83.35, "gamma": 69.54}, "sites": [["N", "2i", 0.0603, 0.2892, 0.3056], ["H", "2i", 0.0513, 0.288, 0.1972], ["H", "2i", 0.0882, 0.2765, 0.7064], ["H", "2i", 0.2207, 0.6639, 0.3888], ["H", "2i", 0.2293, 0.6565, 0.6603], ["H", "2i", 0.2663, 0.3522, 0.9691], ["H", "2i", 0.3503, 0.2294, 0.2713], ["H", "2i", 0.353, 0.1543, 0.9559], ["H", "2i", 0.4635, 0.121, 0.6389], ["H", "2i", 0.4436, 0.3341, 0.5945], ["H", "2i", 0.4473, 0.8249, 0.5348], ["Ni", "1a", 0, 0, 0], ["Ni", "2i", 0.3804, 0.7162, 1.0028], ["C", "2i", 0.0819, 0.2805, 0.5913], ["C", "2i", 0.0929, 0.686, 0.4614], ["C", "2i", 0.1011, 0.6816, 0.6077], ["C", "2i", 0.2314, 0.2541, 0.3529], ["C", "2i", 0.2484, 0.2506, 0.4984], ["C", "2i", 0.438, 0.2176, 0.5511], ["O", "2i", 0.3611, 0.2499, 0.0057], ["Cl", "2i", 0.0712, 0.6878, 0.0058], ["Cl", "2i", 0.2263, 0.9282, 0.1737], ["Cl", "2i", 0.2743, 0.9505, 0.8292], ["Cl", "2i", 0.485, 0.4907, 0.1775]], "relaxed_in": "r²SCAN+rVV10", "starting_structure": "a measured one from the Crystallography Open Database"}, "ground_state": {"method": "r²SCAN+rVV10", "program": "dft", "energy_above_hull_meV_per_atom": 107, "magnetic_order": "antiferromagnetic"}, "notes_on_the_results": {"notes": ["The anisotropy is not settled, since the spins' response to spin–orbit coupling comes out unstable. An unstable response may be the method's fault, or the calculated collinear order may be no minimum."]}, "run_times": {"this_calculation": ["r²SCAN single point with force-theorem magnetic anisotropy, stopped by an error, 2 runs (94 atoms, 12 k-points, spin-polarised): 5.0 to 5.6 min each on 16 vCPUs (AMD EPYC).", "r²SCAN single point with force-theorem magnetic anisotropy, stopped by an error (94 atoms, 12 k-points, spin-polarised): 5.5 min on 32 vCPUs (AMD EPYC).", "Together these used 5.8 vCPU-hours."]}}